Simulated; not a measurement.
{"formula": "Rb2LiAlP2", "space_group": "Ibam", "property": "electric field gradients and quadrupole couplings", "method": {"name": "r²SCAN+rVV10", "program": "dft", "known_error": "In our tests on 74 crystals, 83 quadrupole couplings of various elements lay typically 10% from the measured ones, and within 25% four times in five, though small ones can be far off."}, "notes": ["The gradients are for atoms at rest. Vzz is the tensor's principal value of largest size. A coupling is the size of eQVzz/h, for the isotope's tabulated quadrupole moment Q (Stone, IAEA, INDC(NDS)-0833, 2021).", "The remaining notes are on the crystal's structure and ground state.", "The gap in r²SCAN+rVV10 is typically 20 to 30% too narrow, by our tests."], "structure": {"cell": {"a": 6.224, "b": 15.324, "c": 6.141}, "sites": [["Rb", "8j", 0.2244, 0.1756, 0], ["Li", "4a", 0, 0, 0.25], ["Al", "4b", 0.5, 0, 0.25], ["P", "8j", 0.2193, 0.4161, 0]], "relaxed_in": "r²SCAN+rVV10", "starting_structure": "a calculated one, made by putting other elements into a structure from the Materials Project or the Crystallography Open Database and relaxing it with the learned potential PET-OMat"}, "values": {"sites": {"Rb": {"Vzz_1e21_V_per_m2": -1.35, "asymmetry": 0.03, "isotope": "87Rb", "quadrupole_coupling_size_MHz": 4.37, "highest_NQR_line_MHz": 2.19}, "Li": {"Vzz_1e21_V_per_m2": 0.137, "asymmetry": 0.04, "isotope": "7Li", "quadrupole_coupling_size_MHz": 0.132, "highest_NQR_line_MHz": 0.066}, "Al": {"Vzz_1e21_V_per_m2": 0.25, "asymmetry": 0.32, "Vzz_axis": "along b", "isotope": "27Al", "quadrupole_coupling_size_MHz": 0.883, "highest_NQR_line_MHz": 0.26}, "P": {"Vzz_1e21_V_per_m2": -2.27, "asymmetry": 0.16}}}, "ground_state": {"method": "r²SCAN+rVV10", "program": "dft", "energy_above_hull_meV_per_atom": 0, "magnetic_order": "none"}, "notes_on_the_results": {"notes": ["By Löwdin's projections, Al's p orbital along the axis of Vzz holds 0.66 electrons, and the two across it 0.63 each on average. These counts move charge from anions to cations, so they compare only between sites with like neighbours, and to about 0.03 electron. In our tests an imbalance of under 0.2 electron followed the gradient poorly."]}, "run_times": {"this_property": ["r²SCAN+rVV10 single point with electric field gradients (12 atoms, 147 k-points): 40 s on 4 vCPUs (Intel Xeon).", "r²SCAN+rVV10 single point (12 atoms, 147 k-points): 46 s on 4 vCPUs (Intel Xeon).", "Together these used 5.7 vCPU-minutes."]}}